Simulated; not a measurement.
{"material": "Fm-3m LaMg₃(100) on Fm-3m HfN(100)", "family": "joints between two conductors", "design": {"substrate": "HfN", "film": "LaMg3", "fit": 1}, "method": "One abrupt interface between two stoichiometric slabs in vacuum, at 0 K, with the film strained to the substrate. Indices are on the axes of each space group's standard setting. Each crystal was relaxed beforehand in r²SCAN+rVV10 in VASP. The learned potential PET-MAD ranked its faces and endings, and with D3 chose the arrangement, and but for magnetic metals and some other magnets set the film's thinning and inner displacements and each slab's far face, which DFT holds as they are. r²SCAN+rVV10 in our DFT code (PAW, 480 eV, dipole correction) relaxed up to 6 Å on each side of the interface, and the same atoms of each slab alone, for up to three pairs of endings. The values are those of the pair with the highest work of separation less the cost of its two cuts, which is the potential's less what the bare slabs gain in DFT.", "check_against_measurements": {"summary": "The works were compared with published values for 30 pairs. The 6 pairs of solid elements, whose values rest on estimated surface energies, were 0.27 J/m² off (root mean square), but the 24 of a metal on a carbide, nitride or boride, mostly measured as liquid drops and then raised by 28% (the median by which the solid metals' calculated surface energies exceed their liquids' measured surface tensions), were 1.3 J/m² too high on average, and their differences hardly beat predicting none (1.15 against 1.26 J/m²). The work functions of 41 faces, nearly all of elements, were 0.31 eV off, and 0.11 eV too low on average. Works between other compounds, and the distance, are unchecked. About a fifth of the library was added after this comparison: most of its magnets, ordered alloys and semimetals, every crystal of over 24 atoms, and those with Pr, Nd or a noble gas.", "properties": {"work of separation": {"bar": "missed, with an error in a change of 1.18 J/m², against a bar of 0.45 and 1.44 for predicting no change", "least_change_taken_as_resolved": "1.45 J/m²"}, "contact potential": {"bar": "missed, with an error in a change of 0.41 eV, against a bar of 0.30 and 0.82 for predicting no change", "least_change_taken_as_resolved": "0.45 eV"}}}, "warnings": ["Nothing tests how far the two crystals would react in time, or whether this interface could be grown. Other faces, endings or oxygen contents can give very different values."], "caution": "Some of these results are doubtful; see the notes after them.", "substrate": {"formula": "HfN", "space_group": "Fm-3m", "lattice_lengths_A": [4.514, 4.514, 4.514], "face": "(100)", "cells_in_the_ending": 1, "outer_planes_before_relaxing": "HfN, HfN at 2.3 Å", "on_the_relaxed_bare_face": "each element's outermost atom lies at a depth of 0.0 Å for N and 0.1 Å for Hf", "bare_work_function_eV": 2.2}, "film": {"formula": "LaMg3", "space_group": "Fm-3m", "lattice_lengths_A": [7.47, 7.47, 7.47], "face": "(100)", "cells_in_the_ending": 1, "outer_planes_before_relaxing": "Mg₂, LaMg at 1.9 Å", "on_the_relaxed_bare_face": "each element's outermost atom lies at a depth of 0.0 Å for Mg and 2.1 Å for La", "note": "The lattice lengths are the unstrained crystal's, and the bare levels the strained film's.", "bare_work_function_eV": 3.28}, "fit": "2 cells of LaMg₃(100) on 5 of HfN(100), with [010] along [01-3], in 50.9 Å² and 92 atoms; the film is strained by −4.5% and −4.5% in the plane and +5.4% along its normal", "values": {"work_of_separation_J_per_m2": 1.8, "shortest_distance_across_A": 2.25, "contact_potential_eV": 1.08}, "standard_errors": {}, "definitions": {"work_of_separation_J_per_m2": "The energy to part the interface into two relaxed slabs, with the film still strained.", "shortest_distance_across_A": "The shortest distance between an atom of the substrate and one of the film.", "contact_potential_eV": "The film's work function less the substrate's, on the bare faces that join."}, "search": ["the learned potential PET-MAD, with D3's dispersion, relaxed 32 placings of 2 pairs of endings, and has a work of separation of 1.96 J/m² for this one", "HfN ends, before relaxing and in one cell of its face, in HfN, HfN at 2.3 Å", "LaMg₃ ends, before relaxing and in one cell of its face, in Mg₂, LaMg at 1.9 Å"], "other_endings": ["in the same DFT with LaMg₃ ending in LaMg, Mg₂ at 1.9 Å, which ranks 0.37 J/m² behind: contact potential +0.92 eV and work of separation 1.44 J/m², with a bare work function of 3.12 eV for LaMg₃ and Mg–N nearest across (its joined cell's furthest atom, of La, moved 0.54 Å)"], "bonding": "shortest distance across 2.25 Å (Mg–N, the film's atom first); contacts within 1.17 times their covalent radii and 0.7 Å of both atoms' shortest: Mg–N 7.9 per nm² at 2.25 Å, La–N 2.0 per nm² at 3.19 Å", "structure": {"cell_A": [[3.192, 6.384, 0.0], [-6.384, 3.192, 0.0], [0.0, 0.0, 40.96]], "symbols": "Hf N Hf N Hf N Hf N Hf N Hf N Hf N Hf N Hf N Hf N Hf N Hf N Hf N Hf N Hf N Hf N Hf N Hf N Hf N Hf N Hf N Hf N Hf N Hf N Hf N Hf N Hf N Hf N Hf N Hf N La Mg Mg Mg La Mg Mg Mg La Mg Mg Mg La Mg Mg Mg La Mg Mg Mg La Mg Mg Mg La Mg Mg Mg La Mg Mg Mg", "substrate_atoms": 60, "positions_from_the_learned_potential_A": [[-1.59, 4.79, 6.89], [-3.19, 3.19, 6.69], [-3.19, 3.19, 9.05], [-1.59, 4.79, 9.03], [-1.6, 4.79, 11.3], [-3.19, 3.19, 11.3], [-3.19, 3.19, 13.56], [-1.59, 4.79, 13.54], [-1.6, 4.79, 15.8], [-3.19, 3.19, 15.86], [-3.21, 3.21, 18.09], [-1.58, 4.78, 18.03], [-1.59, 7.98, 6.89], [-3.19, 6.38, 6.69], [-3.19, 6.38, 9.05], [-1.59, 7.98, 9.03], [-1.6, 7.98, 11.3], [-3.19, 6.38, 11.3], [-3.2, 6.38, 13.56], [-1.6, 7.98, 13.54], [-1.6, 7.98, 15.8], [-3.19, 6.38, 15.86], [-3.21, 6.36, 18.09], [-1.61, 7.97, 18.03], [-4.78, 4.79, 6.89], [-6.38, 3.19, 6.69], [-6.38, 3.19, 9.05], [-4.78, 4.79, 9.03], [-4.79, 4.79, 11.3], [0.0, 0.0, 11.3], [0.0, 0.0, 13.56], [-4.79, 4.79, 13.55], [-4.79, 4.79, 15.82], [-0.0, 0.0, 15.86], [-6.37, 3.22, 18.09], [-4.79, 4.79, 18.11], [1.6, 4.79, 6.89], [0.01, 3.19, 6.69], [0.0, 3.19, 9.05], [1.6, 4.79, 9.03], [1.6, 4.79, 11.3], [-0.0, 3.19, 11.3], [-0.0, 3.19, 13.56], [1.6, 4.79, 13.54], [1.6, 4.79, 15.8], [0.0, 3.19, 15.86], [0.02, 3.18, 18.09], [1.61, 4.8, 18.03], [-1.59, 1.6, 6.89], [0.01, 6.38, 6.69], [0.0, 6.38, 9.05], [-1.59, 1.6, 9.03], [-1.6, 1.6, 11.3], [-0.0, 6.38, 11.3], [-0.0, 6.39, 13.56], [-1.6, 1.6, 13.54], [-1.6, 1.6, 15.8], [-0.0, 6.39, 15.85], [-0.0, 6.39, 18.08], [-1.61, 1.61, 18.03], [-3.19, 7.99, 34.27], [-0.0, 6.39, 33.99], [-2.4, 5.6, 32.21], [-3.99, 2.4, 32.21], [-0.0, 6.39, 30.22], [-3.19, 7.99, 30.27], [-3.99, 2.4, 28.31], [-2.4, 5.59, 28.31], [-3.19, 7.99, 26.35], [-0.0, 6.39, 26.35], [-2.68, 5.49, 24.3], [-4.09, 2.69, 24.3], [0.0, 6.4, 22.73], [-3.19, 7.99, 22.73], [-1.6, 7.92, 20.26], [-1.54, 4.8, 20.26], [-1.6, 3.2, 34.27], [-4.79, 4.8, 33.99], [-0.8, 0.81, 32.21], [0.8, 4.0, 32.21], [-4.79, 4.8, 30.22], [-1.6, 3.2, 30.27], [0.8, 4.0, 28.31], [-0.8, 0.81, 28.31], [-1.6, 3.2, 26.35], [-4.79, 4.8, 26.35], [-0.51, 0.91, 24.29], [0.9, 3.71, 24.29], [-4.78, 4.79, 21.14], [-1.6, 3.2, 22.73], [1.59, 4.85, 20.26], [-1.66, 1.6, 20.26]], "relaxed_positions_A": [[-1.59, 4.79, 6.89], [-3.19, 3.19, 6.69], [-3.19, 3.19, 9.05], [-1.59, 4.79, 9.03], [-1.6, 4.79, 11.3], [-3.19, 3.19, 11.3], [-3.19, 3.19, 13.57], [-1.6, 4.79, 13.55], [-1.59, 4.78, 15.83], [-3.2, 3.19, 15.88], [-3.22, 3.22, 18.14], [-1.58, 4.78, 18.04], [-1.59, 7.98, 6.89], [-3.19, 6.38, 6.69], [-3.19, 6.38, 9.05], [-1.59, 7.98, 9.03], [-1.6, 7.98, 11.3], [-3.19, 6.38, 11.3], [-3.19, 6.39, 13.57], [-1.59, 7.98, 13.55], [-1.6, 7.98, 15.83], [-3.19, 6.38, 15.88], [-3.22, 6.36, 18.14], [-1.61, 7.96, 18.04], [-4.78, 4.79, 6.89], [-6.38, 3.19, 6.69], [-6.38, 3.19, 9.05], [-4.78, 4.79, 9.03], [-4.79, 4.79, 11.3], [0.0, 0.0, 11.3], [-0.01, -0.0, 13.57], [-4.79, 4.79, 13.55], [-4.79, 4.79, 15.83], [0.0, 0.0, 15.88], [-6.36, 3.22, 18.14], [-4.79, 4.79, 18.08], [1.6, 4.79, 6.89], [0.01, 3.19, 6.69], [0.0, 3.19, 9.05], [1.6, 4.79, 9.03], [1.6, 4.79, 11.3], [0.0, 3.19, 11.3], [-0.0, 3.2, 13.57], [1.59, 4.79, 13.55], [1.6, 4.79, 15.83], [0.0, 3.19, 15.88], [0.03, 3.17, 18.14], [1.6, 4.81, 18.04], [-1.59, 1.6, 6.89], [0.01, 6.38, 6.69], [0.0, 6.38, 9.05], [-1.59, 1.6, 9.03], [-1.6, 1.6, 11.3], [0.0, 6.38, 11.3], [-0.0, 6.38, 13.57], [-1.59, 1.59, 13.55], [-1.6, 1.6, 15.83], [-0.0, 6.38, 15.86], [-0.0, 6.39, 18.11], [-1.62, 1.61, 18.04], [-3.19, 7.99, 34.41], [0.0, 6.39, 34.13], [-2.39, 5.59, 32.35], [-3.99, 2.4, 32.35], [-0.0, 6.39, 30.36], [-3.19, 7.98, 30.4], [-3.99, 2.4, 28.45], [-2.39, 5.59, 28.45], [-3.19, 7.98, 26.48], [0.0, 6.39, 26.48], [-2.72, 5.47, 24.37], [-4.11, 2.72, 24.37], [-0.0, 6.39, 22.78], [-3.19, 7.98, 22.84], [-1.61, 7.94, 20.29], [-1.55, 4.77, 20.29], [-1.6, 3.2, 34.41], [-4.79, 4.79, 34.13], [-0.8, 0.81, 32.35], [0.8, 4.0, 32.35], [-4.79, 4.79, 30.36], [-1.6, 3.19, 30.4], [0.8, 3.99, 28.45], [-0.8, 0.8, 28.45], [-1.6, 3.2, 26.48], [-4.79, 4.79, 26.48], [-0.47, 0.92, 24.37], [0.92, 3.67, 24.37], [-4.79, 4.79, 21.27], [-1.6, 3.2, 22.84], [1.61, 4.83, 20.29], [-1.64, 1.61, 20.29]], "largest_force_eV_per_A": 0.061}, "notes_on_the_results": {"warnings": ["The joined cell has rearranged, moving an atom of La in LaMg₃ by 1.3 Å, and another search could end elsewhere."]}, "run_times": ["structure search with the learned potential PET-MAD and D3 (92 atoms): 113 s on 16 vCPUs (AMD EPYC).", "r²SCAN+rVV10 relaxation of a slab in our DFT code, 5 runs (32 to 92 atoms): 75 to 225 s each on 16 vCPUs (Intel Xeon).", "r²SCAN+rVV10 single point of a slab in our DFT code, 5 runs (32 to 92 atoms): 50 to 328 s each on 16 vCPUs (Intel Xeon)."]}